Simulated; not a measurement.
{"formula": "MnSc2O4", "space_group": "Fd-3m", "property": "altermagnetism and spin splitting", "method": {"name": "r²SCAN+U (U = 1.7 eV on Mn)", "program": "dft", "known_error": "Its classing of a given order agreed with a second analysis for all 137 antiferromagnets in our tests, so it is as sure as the calculated order and structure."}, "notes": ["These values belong to the calculated collinear order, which may well not be the real one, and another order would have others.", "The remaining notes are on the crystal's structure and ground state.", "In our tests on oxides of divalent Mn or Ni, the gap in r²SCAN with a U was mostly too narrow, by up to 1.8 eV.", "r²SCAN+U can choose the wrong magnetic order, or give one to a crystal that really has none."], "structure": {"origin_choice": 2, "cell": {"a": 8.842}, "sites": [["Mn", "8a", 0.125, 0.125, 0.125], ["Sc", "16d", 0.5, 0.5, 0.5], ["O", "32e", 0.2614, 0.2614, 0.2614]], "relaxed_in": "r²SCAN+U (U = 1.7 eV on Mn)", "starting_structure": "a calculated one from the Open Quantum Materials Database"}, "values": {"is_altermagnet": false, "largest_spin_moment_within_a_sphere_μB": 4.12}, "ground_state": {"method": "r²SCAN+U", "program": "dft", "energy_above_hull_meV_per_atom": 0, "magnetic_order": "antiferromagnetic"}, "notes_on_the_results": {"notes": ["In the calculated order, spins are opposed in all of the Mn–Mn pairs at 3.83 Å. The real crystal's pattern can be another.", "It isn't an altermagnet, since an inversion takes one spin's atoms to the other's, which makes the two spins' bands the same at every k-point. None of the orders that were searched is one."]}}